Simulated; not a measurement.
{"fragment": "H", "formula": "H", "covered_by": "Si*, 16 in the cell, or 11.8 a nm²", "face": "Mo₃Si(110)", "about": "Part of a network of reactions for the thermal atomic layer deposition of Mo3Si on itself. The slab was cut from the crystal at rev-vdW-DF2's lattice (a = 4.891 Å), and is 6.7 Å thick, with its lowest 44% of atoms held and Si outermost. In rev-vdW-DF2 it had the lowest surface energy of 15 endings of 5 low-index faces that aren't polar, each in its smallest cell, at chemical potentials midway between those of the film's equilibria with its two neighbouring solids. In rev-vdW-DF2's tests of this slab with Cl, CO and an adatom, a finer k-mesh than the energies' moved an energy of adsorption by up to 0.008 eV (0.5%), a wider cell (where the site was the same) by 0.005 eV (0.3%), and more held layers by 0.05 eV (3.1%), where the percentages are of those energies' mean size.", "method": "Plane-wave PAW DFT in our DFT code. rev-vdW-DF2 made the structures and vibrations, from starts that learned potentials proposed, and r²SCAN+rVV10, optB88-vdW and RPBE are single points on those structures. optB88-vdW is close kin to rev-vdW-DF2, so their agreement shows little. RPBE has no dispersion, so it binds large fragments too weakly, to the slab and to each other. A star marks what is adsorbed. Energies are electronic, with no zero-point energy unless they say so. PET-MAD ran with D3 dispersion. The slab is Mo48Si24, with its lowest 32 atoms held, in a cell of 1.35 nm² by 22.5 Å, with a dipole correction. Its k-mesh is 2×2 shifted for structures and 3×3 shifted for energies, which are extrapolated from a Gaussian smearing of 0.2 eV. Each energy had a search for lower electronic states. rev-vdW-DF2's also tested for a magnet, and the other methods have spin only where it found one. In a bond or a structure the slab's atoms are marked (s) and the layer's (l), and z is from the slab's highest atom under the layer alone. Atoms count as bonded within 1.22 times the sum of their covalent radii plus 0.1 Å, and hollows of different stacking aren't told apart. Wavenumbers are with the slab held still, so by the reduced mass the stretch of a bond to one of its atoms is too low, by up to about half where that atom is much the lighter. The layer is held still too, so the stretch of a heavy atom's bond to one of its light atoms can be several times too low. The layer serves as the surface. Its atoms stay near their places in the lowest arrangement found in which all touch the slab, and none of the slab's moves by over about 1.8 Å. Each energy is taken against that layer alone. Whatever the equation names is added to the whole layer. Whether such a layer would form, or last at a process's temperature, isn't tested here.", "the_layer_alone_in_rev-vdW-DF2": {"copies_by_their_bonds": {"Si to 2 Mo and 2 Si": 10, "Si to 3 Mo and 2 Si": 4, "Si to 1 Mo and 1 Si": 2}, "contacts_of_bonding_length_between_copies": {"Si–Si": 18}}, "known_errors": ["Against 9 binding energies of H, O and small molecules on Ru, Rh and Ir, derived from measurements, the mean absolute error was 0.33 eV (29% of the mean size) in rev-vdW-DF2, 0.49 (43%) in r²SCAN+rVV10, 0.33 (29%) in optB88-vdW and 0.29 (25%) in RPBE. In rev-vdW-DF2, all of them were too strong. RPBE's error is mostly that of NH₃ and two alkanes, which it binds too weakly or not at all. In rev-vdW-DF2, 7 differences between them of over 0.2 eV (0.61 on average) were 25% off, and 100% had the right sign. So rev-vdW-DF2 missed our pass mark (0.2 eV and 25%, with differences under 50% off and 85% right in sign). Trends between faces are barely tested. No measured case had a halogen, a precursor or a large ligand, or was on Mo or a compound.", "That check is of clean faces. Among spectators only two values were checked, water's binding among O on Ru and CO's barrier to burning among O on Rh (with 0.44 of a layer, against the measured 0.5), and the mean absolute error was 0.18 eV (20% of the mean size) in rev-vdW-DF2, 0.33 (37%) in r²SCAN+rVV10, 0.18 (21%) in optB88-vdW and 0.27 (30%) in RPBE. These are too few for a pass.", "A lower arrangement may exist. A fragment that is no step's reactant has seldom had such a start.", "Of 161 random states and tops on covered faces, a search twice as long from another seed found one lower by over 0.1 eV for 29 (18%), by 1.12 eV at most, and only a higher one for 25. It found one for 1 of the 2 that had none.", "In 14 random cases with no spin in the narrower cells, VASP's r²SCAN+rVV10 gave the saddles' heights over their two ends within 0.008 eV of this program's on average (1.0% of their mean size), and 0.04 eV at worst."], "search": "The learned potential PET-MAD relaxed 32 starts. Another learned potential relaxed the lowest again, with more starts. DFT relaxed 4 of the proposed structures.", "reaction": "0.5 H2(g) → H*", "its_energy_eV": {"covered": {"rev-vdW-DF2": -0.33, "r²SCAN+rVV10": -0.42, "optB88-vdW": -0.25, "RPBE": -0.25, "range": "0.17 eV, 54% of their mean size (0.17 eV without RPBE)", "signs": "agree"}, "clean": {"rev-vdW-DF2": -0.09, "r²SCAN+rVV10": -0.14, "optB88-vdW": -0.02, "RPBE": 0.07}}, "rise_from_the_clean_face_eV": {"rev-vdW-DF2": -0.24, "r²SCAN+rVV10": -0.28, "optB88-vdW": -0.23, "RPBE": -0.32, "range": "0.09 eV, 34% of their mean size (0.05 eV without RPBE)", "signs": "agree"}, "in_rev-vdW-DF2": {"bonded": "H to 1 Si", "bonded_on_the_clean_face": "H to 3 Mo", "bonds_to_the_slab_Å": {"H1–Si(l)": [1.51]}, "bader_charge_e": -0.61, "work_function_eV": {"the_layer_alone": 4.67, "with_it": 4.66}, "wavenumbers_cm-1": "411 575 2015", "structure_Å": "H1 0.00 0.00 3.67; Si(l) 0.23 -0.47 2.26"}, "doubts": ["Some of these results are doubtful; see the notes after them."], "notes_on_the_results": {"doubts": ["H* moves distant atoms of the slab or the layer by up to 0.61 Å, so its energy may include a change of the face itself."]}, "run_times": ["a search for a fragment's layers with the learned potential PET-MAD (104 atoms): 2,033 s on 16 vCPUs (AMD EPYC).", "anneals by molecular dynamics, and relaxations with a learned potential, and not DFT (88 atoms): 132 s on one shared H100.", "relaxations with a learned potential, and not DFT, 2 runs (88 to 89 atoms): 1 to 6 s each on one shared H100.", "rev-vdW-DF2 relaxation of a slab in our DFT code, 9 runs (88 to 89 atoms): 68 to 260 s each on 16 vCPUs (AMD EPYC, Intel Xeon).", "rev-vdW-DF2 single point on a slab in our DFT code, with a search for lower electronic states, 3 runs (88 to 89 atoms): 62 to 537 s each on 16 vCPUs (AMD EPYC, Intel Xeon).", "a search for a fragment's poses with the learned potential PET-MAD (89 atoms): 91 s on 16 vCPUs (AMD EPYC).", "r²SCAN+rVV10 single point on a slab in our DFT code, with a search for lower electronic states, 2 runs (88 to 89 atoms): 142 to 193 s each on 16 vCPUs (AMD EPYC).", "optB88-vdW single point on a slab in our DFT code, with a search for lower electronic states, 2 runs (88 to 89 atoms): 42 to 122 s each on 16 vCPUs (AMD EPYC, Intel Xeon).", "RPBE single point on a slab in our DFT code, with a search for lower electronic states, 2 runs (88 to 89 atoms): 33 to 79 s each on 16 vCPUs (AMD EPYC, Intel Xeon).", "rev-vdW-DF2 force constants of an adsorbate by finite differences in our DFT code (89 atoms): 103 s on 16 vCPUs (AMD EPYC)."]}